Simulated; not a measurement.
{"material": "amorphous Si₄₀Al₃₁Hf₂₉ oxynitride with 50% N", "nominal_atomic_percent": {"Al": 12.52, "Hf": 11.71, "N": 29.81, "O": 29.81, "Si": 16.16}, "how_its_cells_were_made": "The learned potential PET-MAD-S 1.6 cooled 6 melts of about 101 atoms (starting temperature 4200 to 4400 K) at 91 to 98 K/ps, with its pressure corrected to DFT's, to 45% of their starting temperature, and then to 300 K in a few ps. VASP, in r²SCAN+rVV10 without spin, then relaxed each glass's atoms and volume at 0 K. Springs kept the hot anions from pairing. So fast a quench leaves more disorder than a real glass has, and the composition may really crystallise or unmix.", "cell": "Number 4 of 6. One cell's values scatter about the glass's.", "atoms_in_the_cell": {"Al": 13, "Hf": 11, "N": 29, "O": 30, "Si": 16}, "structure": {"method": "A learned potential's quench, last relaxed in r²SCAN+rVV10 by our DFT code.", "cubic_cell_side_angstrom": 10.46, "positions_angstrom": {"Al": [[3.17, 6.11, 3.83], [0.24, 1.71, 2.59], [8.2, 5.72, 7.82], [5.47, 8.05, 8.11], [4.73, 1.29, 3.4], [0.61, 2.52, 0.04], [3.31, 10.21, 8.55], [1.81, 5.72, 9.85], [9.14, 7.11, 1.27], [6.56, 0.41, 8.86], [7.91, 2.07, 3.92], [9.35, 10.0, 5.3], [6.0, 3.85, 2.34]], "Hf": [[2.27, 1.3, 5.47], [3.74, 8.97, 3.39], [5.59, 10.12, 0.96], [10.28, 3.78, 4.73], [5.13, 2.6, 7.75], [3.01, 6.97, 6.88], [9.2, 9.92, 0.25], [1.8, 3.41, 8.05], [9.1, 2.45, 7.21], [10.24, 7.31, 5.74], [7.48, 2.98, 9.92]], "N": [[8.13, 0.26, 4.16], [8.27, 3.3, 5.36], [1.22, 7.8, 7.13], [6.98, 6.54, 8.87], [7.11, 7.92, 3.92], [7.34, 4.09, 1.15], [2.0, 9.82, 2.47], [0.22, 8.96, 4.55], [1.77, 2.22, 1.59], [9.87, 5.52, 1.78], [5.54, 10.01, 3.12], [0.39, 3.47, 6.59], [3.26, 2.74, 6.63], [2.05, 4.74, 2.97], [3.56, 2.73, 3.98], [5.61, 3.72, 5.94], [0.06, 5.78, 4.46], [9.32, 2.91, 2.91], [5.78, 3.98, 9.09], [4.04, 1.0, 1.55], [0.44, 1.83, 8.81], [9.89, 0.6, 6.66], [4.34, 3.63, 1.47], [8.83, 7.97, 10.18], [4.6, 6.78, 2.74], [7.61, 5.98, 6.05], [5.92, 1.53, 10.36], [6.24, 9.05, 9.59], [6.53, 5.1, 3.65]], "O": [[9.46, 3.14, 0.33], [2.51, 10.45, 10.14], [3.64, 0.19, 4.63], [2.33, 5.41, 8.14], [8.22, 0.76, 9.62], [1.29, 4.07, 9.98], [0.04, 9.49, 8.87], [9.97, 8.54, 1.94], [4.88, 0.49, 8.08], [2.04, 0.24, 7.34], [3.4, 5.23, 5.36], [4.72, 6.33, 7.92], [5.19, 6.43, 0.03], [9.56, 6.82, 7.78], [8.52, 4.07, 8.38], [6.27, 2.28, 3.24], [2.79, 6.23, 0.69], [0.81, 7.12, 9.82], [3.21, 7.66, 4.87], [1.55, 7.24, 2.83], [0.79, 1.83, 4.26], [8.55, 8.53, 6.05], [3.54, 2.49, 9.39], [10.4, 0.69, 1.19], [3.73, 8.55, 8.07], [7.56, 9.81, 1.65], [4.16, 8.63, 1.13], [6.0, 8.29, 6.47], [7.04, 1.8, 7.73], [7.2, 7.05, 1.45]], "Si": [[6.38, 6.66, 2.96], [7.18, 9.61, 3.32], [7.22, 7.63, 5.65], [7.2, 7.66, 10.11], [0.71, 5.78, 2.87], [8.96, 4.02, 1.64], [2.42, 0.5, 1.24], [0.47, 0.38, 7.95], [4.01, 3.69, 5.38], [2.91, 3.37, 2.43], [4.43, 2.33, 0.33], [0.76, 8.76, 2.98], [6.97, 4.55, 5.26], [5.58, 5.61, 9.11], [4.11, 6.98, 1.09], [0.2, 7.8, 8.53]]}}, "density": {"method": "The volume that VASP's r²SCAN+rVV10 gave after the learned potential's quench.", "known_error": "It was 4% from the measured density (root mean square) in 45 oxide glasses and dense films.", "g_per_cm3": 5.3}, "thermal_conductivity": {"method": "Calculated by the harmonic theory of Allen and Feldman, in r²SCAN+rVV10 without spin, by our plane-wave PAW DFT code. That relaxed the cell's atoms again at its volume, to 0.003 eV/Å, and found its force constants by perturbation theory, at 500 eV and Γ. They were interpolated to 4×4×4 wavevectors, with the long-ranged forces of the Born charges. A mode's diffusivity sums its couplings to the others by the heat flux, and we gave that sum's delta function a Gaussian's standard deviation of 1.5 meV, which is four spacings of the lower half of the modes. The modes have Bose–Einstein statistics, and the structure is frozen at every temperature. Anharmonicity, the long free paths of sound waves, any electrons' heat and a film's interfaces are left out.", "known_error": "It usually reads low, and it failed its check on films. For about 55 bulk oxide glasses at room temperature, it gave a median 0.8 of the measured value, and 0.65 to 1.1 for eight in ten. About a quarter of those were measured as diffusivities, which we multiplied by our own heat capacities. For 19 oxide and nitride films the median was 0.8 too, but that range was 0.5 to 1.6, and it predicted the changes between one laboratory's films no better than assuming none. In–Zn and In–Ga–Zn oxides read 0.45 to 0.75, and no oxide of Hf or Zr could be checked. Other temperatures are nearly unchecked, and the cold values can be much lower still, as Si₃N₄'s was at 100 K.", "at_300_k_w_per_m_k": 0.922, "along_x_y_and_z_at_300_k_w_per_m_k": [0.946, 0.978, 0.842], "by_temperature_w_per_m_k": {"100 K": 0.365, "150 K": 0.56, "200 K": 0.714, "250 K": 0.832, "300 K": 0.922, "400 K": 1.04, "500 K": 1.11, "600 K": 1.16}}, "dielectric_response": {"method": "Perturbation theory in r²SCAN+rVV10 by our DFT code, on a shifted 2×2×2 mesh, with the ions' part from the harmonic modes at Γ. One soft mode can dominate that part in a cell.", "known_error": "These weren't themselves checked against measurements. In 356 oxide cells both constants were a median 2% above those of a method in VASP, whose static constant erred by about 25% against measured oxides. That one was 1.6 to 1.8 times too high for five of nine films with much La or Zr, and only 0.4 to 0.6 of the four highest measured constants, those of Nb₂O₅, SrTa₂O₆, LaLuO₃ and a bismuth borate.", "electronic_dielectric_constant": 4.1, "static_dielectric_constant": 12.8, "mean_born_charges_e": {"Al": 2.85, "Hf": 4.54, "N": -2.58, "O": -2.2, "Si": 3.36}}, "run_times": ["r²SCAN+rVV10 relaxation, perturbation theory with a field and Allen–Feldman sums in our DFT code (99 atoms): 827 s on 16 vCPUs (AMD EPYC)."]}